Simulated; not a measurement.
{"property": "capture of carriers at a defect's level", "host": "zinc-blende GaAs", "formula": "GaAs", "space_group": "F-43m", "defect": "O on a site of As next to S on a site of As", "symbol": "O_As–S_As", "level": "(+1/0)", "method": "Every value is calculated by DFT, and not measured, in our plane-wave PAW DFT code. Each is under its method's name: the screened hybrid HSE06; DD-r²SCAN, which is r²SCAN with a share of 1/ε∞ = 0.086 of unscreened exact exchange; the middle-range hybrid HISS; or plain r²SCAN, whose gap is too narrow. The cell has 216 sites, on r²SCAN's lattice, with one mean-value k-point and smooth cutoffs centred on 510 eV (HSE06 and HISS) and 540 eV (DD-r²SCAN and r²SCAN). The defect's runs and the band edges take large frozen cores for As. Each charge's start came from a search of many sites, shapes and spins in r²SCAN and HSE06, on an earlier build. HSE06 relaxed those starts. To find two states that a downhill path joins, one charge's structure is then given the other charge and relaxed. Each method relaxed both states at those spins, and followed each along the line through the minima, with closed shells kept unpolarised. Lower electronic states were searched for at both minima's structures, and not at the other points. The points take a looser SCF tolerance than the default, which moved a test's energy by under 0.2 meV. Where the carrier leaves its orbital on the defect, the difference of the two curves is extended as a straight line. Levels have Kumagai and Oba's correction (Phys. Rev. B 89, 195205), and count from that method's own band edges. The ions beyond the cell are added, as a second vibration that a point charge displaces, to the relaxation energies, Huang–Rhys factors, light, barriers and cross-sections. Cross-sections follow Alkauskas, Yan and Van de Walle (Phys. Rev. B 90, 075202), on each method's anharmonic curves. All take HSE06's electron–phonon coupling with the bands within 26 meV of the edge, uncorrected for the cell's charge, and a point charge's Sommerfeld factor at HSE06's harmonic mean mass. That analysis is by our own code. There is no spin–orbit coupling, dispersion term, vibrational entropy or narrowing of the gap by vibrations.", "lab_check": {"result": "This kind missed most of the marks that were set before it was compared with measurements. Only its levels passed. The figures are HSE06's, mostly for Si, Ge and GaN, and no gate oxide or silicon nitride was checked.", "levels": "Passed in HSE06 and DD-r²SCAN, and missed in the other two. 55 of 57 were found, and missed by 0.13 eV on average (10% of the gap), and by up to 0.67. DD-r²SCAN's missed by 0.13, HISS's by 0.18 and r²SCAN's by 0.28. Differences within a host missed by 0.14 eV, which is 90% of their mean size, though those over 0.2 eV had the right sign in 93% of pairs. The only three in oxides (Ga₂O₃ and ZnO) were all about 0.4 eV too shallow (34 to 71% of their depth). HSE06's gaps of GaN and AlN are 8% too narrow, and the other hybrids' 5 to 16% too wide. Oxides' gaps may be further off.", "relaxation_energies": "Missed. 20 were too large by 0.17 eV on average (53% of the measured mean), as an offset and not a factor, and the other hybrids' were larger still. In GaN about 0.07 eV of that comes from how the measured ones are defined. Changes within a host were good to 28%, and those over 0.1 eV had the right sign in 96% of pairs. Ten phonon energies were 37% too low, largely as they leave out the ions beyond the cell.", "light": "Missed. All 16 energies were too low, by 0.45 eV on average (17%; DD-r²SCAN's missed by 12% and HISS's by 11%) and by up to 1.3 in ZnO, though changes over 0.2 eV within a host all had the right sign. Ten widths in GaN were within 11% on average, but their order was unreliable.", "cross_sections": "Missed badly. 30 of 44 got a value. The 16 that release under three times their relaxation energy were off by a median factor of 10, and by up to 10⁵. The other 14 were off by a median factor of about 6,000, and by up to 10¹⁰ or more, nearly all too low, as were all 7 at attractive centres.", "barriers": "Missed. The cross-sections' own had a value for only 11, which missed by 0.02 eV on average, or as much as their size. Of the 16 classical barriers on the curves, 8 were under 0.1 eV, and the rest were 0.12 to 2.3 eV. So a high barrier or a small cross-section here doesn't show that the real capture is slow."}, "known_error": "A random sample, of 69 levels of 25 defects, was repeated in HSE06 in a cell about twice as large, at one k-point. In gaps over 2 eV the levels moved by 0.3% of the gap on average, the relaxation energies by 1.5% of their mean and the barriers by 5% of theirs. In narrower gaps those were 1.3%, 7% and 27%, the last mostly in a few cases. Cross-sections typically moved under twofold, but at worst by over 10⁵ (in Ge). By the later, fuller set of those repeats, about one in nine distances between the minima, and one in seven Huang–Rhys factors, moved by 10% or more. Searching 26 crossings in all coordinates changed their barriers by about 20% of their mean, and lowered 5 by over 0.1 eV. In a small cell, VASP's HSE06 repeated 172 sums of the two relaxation energies to 0.3% of their mean in the wider gaps, and to 0.5% in the narrower. In one more it ended in another electronic state, and was 55% higher. A barrier that rests on an extended curve is rough. Searching 61 defects again, with three times the random moves, found a lower state at 7 of their 183 stable charges (4%).", "definitions": "Q is the mass-weighted distance along the straight line from the higher charge's minimum (x = 0) to the lower's (x = 1). A charge's relaxation energy is its energy at the other's structure above its own minimum. Its phonon energy is from the cell's curvature along Q about that minimum, and its Huang–Rhys factor counts the phonons in its relaxation. A barrier on the curves is the least classical energy at which the two states meet, with the carrier at its band's edge. Tunnelling or a crossing off the line can make a real activation energy far lower, and a repulsive centre's field adds to it. Marcus's is (released − λ)²/4λ, for the mean relaxation energy λ, where the two are within twofold. A capture is inverted if it releases more than the final charge's relaxation energy. Light's energies are vertical ones, between the level and that band's edge. They're given where they lie in the gap and both charges keep the carrier on the defect, and don't show that it glows. A width is at half height, for a Gaussian. It takes one vibration along the line for all those in the cell, and so is narrower than they would give wherever soft and stiff ones both take part. A cross-section is for direct capture by many phonons alone, into one final structure, and is the coefficient over √(3kT/m), with the density-of-states mass. It leaves out capture through excited or hydrogen-like states, other vibrations, Auger capture and light, so a real one can be far larger. The carrier is taken to be in its band, though many oxides trap holes by themselves. A host's atom between the sites, with an empty site beside it, has sometimes just swung aside by about 1 Å, with its bonds whole. A small v is a vacancy.", "notes_with_values_in_HSE06_unless_they_name_another_method": ["Some of these results are doubtful; see the notes after them."], "band_gap_eV": {"HSE06": 1.35, "DD-r²SCAN": 1.35, "HISS": 1.72, "r²SCAN": 0.96}, "level_above_valence_band_eV": {"HSE06": 0.62, "DD-r²SCAN": 0.66, "HISS": 0.86, "r²SCAN": 0.44}, "distance_between_the_minima_u½Å": {"HSE06": 4.42, "DD-r²SCAN": 4.23, "HISS": 4.22, "r²SCAN": 4.2}, "longest_move_of_an_atom_Å": {"HSE06": 0.43, "DD-r²SCAN": 0.42, "HISS": 0.43, "r²SCAN": 0.41}, "part_of_each_relaxation_energy_from_ions_beyond_the_cell_eV": 0.01, "states": [{"charge": 1, "net_spin_μB": 1, "structure_in_HSE06": "One S lies on a 4-fold site of As, with 4 Ga at 2.44 to 2.50 Å. One O lies 0.61 Å from a 4-fold site of As, with 3 Ga at 2.00 Å. Those two atoms are 4.65 Å apart.", "relaxation_energy_eV": {"HSE06": 0.48, "DD-r²SCAN": 0.47, "HISS": 0.54, "r²SCAN": 0.42}, "phonon_energy_meV": {"HSE06": 14, "DD-r²SCAN": 15, "HISS": 16, "r²SCAN": 14}, "Huang_Rhys_factor": {"HSE06": 33.0, "DD-r²SCAN": 31.0, "HISS": 33.0, "r²SCAN": 29.0}}, {"charge": 0, "net_spin_μB": 0, "structure_in_HSE06": "One S lies on a 4-fold site of As, with 4 Ga at 2.39 to 2.62 Å. One O lies 0.83 Å from a 4-fold site of As, with 3 Ga at 1.96 to 1.99 Å. Those two atoms are 4.94 Å apart.", "relaxation_energy_eV": {"HSE06": 0.43, "DD-r²SCAN": 0.42, "HISS": 0.49, "r²SCAN": 0.37}, "phonon_energy_meV": {"HSE06": 14, "DD-r²SCAN": 15, "HISS": 16, "r²SCAN": 14}, "Huang_Rhys_factor": {"HSE06": 30.0, "DD-r²SCAN": 28.0, "HISS": 31.0, "r²SCAN": 26.0}}], "electron_capture": {"reaction": "O_As–S_As(+1) + e⁻ → O_As–S_As(0)", "centre": "attractive", "energy_released_eV": {"HSE06": 0.73, "DD-r²SCAN": 0.69, "HISS": 0.86, "r²SCAN": 0.52}, "barrier_on_the_curves_eV": {"HSE06": 0.1, "DD-r²SCAN": 0.09, "HISS": 0.13, "r²SCAN": 0.03}, "Marcus's_barrier_eV": {"HSE06": 0.04, "DD-r²SCAN": 0.03, "HISS": 0.06, "r²SCAN": 0.01}, "emitted_light_eV": {"HSE06": 0.29, "DD-r²SCAN": 0.27, "HISS": 0.37, "r²SCAN": 0.15}, "its_width_at_0_K_eV": {"HSE06": 0.16, "DD-r²SCAN": 0.16, "HISS": 0.18}, "absorbed_light_that_frees_the_carrier_eV": {"HSE06": 1.21, "DD-r²SCAN": 1.16, "HISS": 1.4, "r²SCAN": 0.94}, "direct_multiphonon_cross_section_at_300_K_cm²": {"HSE06": 2.8e-14, "DD-r²SCAN": 3.7e-14, "HISS": 7.8e-15, "r²SCAN": 2e-13}, "its_range_among_the_hybrids_in_decades": 0.7, "in_HSE06": {"coupling_eV_per_u½Å": 0.041, "coupling_taken_at": "O_As–S_As(0)", "Sommerfeld_factor_at_300_K": 3.2, "coefficient_at_300_K_cm³_per_s": 1.3e-06, "cross_section_cm²": {"150 K": 7e-15, "450 K": 4.8e-14}, "its_activation_energy_near_300_K_eV": 0.04}}, "hole_capture": {"reaction": "O_As–S_As(0) + h⁺ → O_As–S_As(+1)", "centre": "neutral", "energy_released_eV": {"HSE06": 0.62, "DD-r²SCAN": 0.66, "HISS": 0.86, "r²SCAN": 0.44}, "barrier_rests_on_an_extended_curve_in": "HSE06, DD-r²SCAN and HISS", "barrier_on_the_curves_eV": {"HSE06": 0.01, "DD-r²SCAN": 0.02, "HISS": 0.05, "r²SCAN": 0.0}, "Marcus's_barrier_eV": {"HSE06": 0.01, "DD-r²SCAN": 0.03, "HISS": 0.06, "r²SCAN": 0.0}, "emitted_light_eV": {"HSE06": 0.14, "DD-r²SCAN": 0.19, "HISS": 0.32}, "its_width_at_0_K_eV": {"HISS": 0.21}, "absorbed_light_that_frees_the_carrier_eV": {"HSE06": 1.06, "DD-r²SCAN": 1.08, "HISS": 1.35, "r²SCAN": 0.8}, "direct_multiphonon_cross_section_at_300_K_cm²": {"HSE06": 4.3e-15, "DD-r²SCAN": 3e-15, "HISS": 1.1e-15, "r²SCAN": 5.2e-15}, "its_range_among_the_hybrids_in_decades": 0.6, "in_HSE06": {"coupling_eV_per_u½Å": 0.0057, "coupling_taken_at": "O_As–S_As(+1)", "Sommerfeld_factor_at_300_K": 1.0, "coefficient_at_300_K_cm³_per_s": 6.6e-08, "cross_section_cm²": {"150 K": 5.7e-15, "450 K": 3.4e-15}, "its_activation_energy_near_300_K_eV": -0.01}}, "agreement_between_methods": {"the_level_lies": {"in the gap's lower half": "HSE06, DD-r²SCAN, HISS and r²SCAN"}, "the_lower_barrier_on_the_curves_is": {"the hole's": "HSE06, DD-r²SCAN and HISS", "neither, within 0.05 eV or both too high": "r²SCAN"}, "the_electron's_capture_is": {"inverted": "HSE06, DD-r²SCAN, HISS and r²SCAN"}, "the_hole's_capture_is": {"inverted": "HSE06, DD-r²SCAN, HISS and r²SCAN"}, "range_of_λ_among_the_hybrids_as_percent_of_its_mean": 16}, "atoms_in_HSE06": {"orbital_that_takes_the_carrier": "By Löwdin's projections at x = 0.5 and one k-point, which can make like atoms differ, it has 40% on Ga7 (mostly p), 7% on As2 (mostly p), 7% on As1 (mostly p) and 6% on O1 (mostly p), and 9% on the half of the atoms that is furthest from the defect.", "bonds_and_near_distances_that_change_most_Å_from_+1_to_0": ["Ga7–As1 2.477 → 2.624", "Ga7–As2 2.477 → 2.611", "Ga7–S1 2.498 → 2.623", "Ga4–S1 2.441 → 2.391", "Ga6–S1 2.456 → 2.416", "Ga5–S1 2.455 → 2.416"], "columns": "atom | place at x = 0, in Å from the defect's middle | move to x = 1, in Å | moments at x = 0 and 1, in μB | Bader charges likewise", "nearest_atoms": ["S1 | -1.64 1.64 0.16 | -0.06 0.06 -0.03 | 0.06 0.00 | -0.99 -1.00", "O1 | 1.64 -1.64 -0.16 | 0.16 -0.14 -0.06 | 0.06 0.00 | -1.32 -1.33", "Ga1 | 2.61 -2.61 1.29 | 0.06 -0.05 0.01 | 0.01 0.00 | 1.07 1.08", "Ga2 | 2.58 -0.16 -1.12 | -0.01 -0.01 0.03 | 0.02 0.00 | 1.07 1.07", "Ga3 | 0.16 -2.58 -1.12 | 0.01 0.04 0.05 | 0.02 0.00 | 1.07 1.07", "Ga4 | -3.04 3.04 1.60 | 0.00 0.00 -0.02 | 0.01 0.00 | 0.90 0.92", "Ga5 | -0.15 2.98 -1.26 | -0.03 -0.01 0.01 | 0.00 0.00 | 0.90 0.91", "Ga6 | -2.98 0.15 -1.26 | 0.00 0.03 0.01 | 0.00 0.00 | 0.90 0.91", "Ga7 | -0.15 0.15 1.50 | 0.15 -0.18 -0.37 | 0.39 0.00 | 0.69 0.49", "As1 | 1.23 1.58 2.98 | -0.08 -0.07 -0.06 | 0.09 0.00 | -0.80 -0.81", "As2 | -1.58 -1.23 2.98 | 0.06 0.07 -0.05 | 0.09 0.00 | -0.80 -0.81"]}, "curves_in_HSE06": {"columns": "x | Q in u½Å | the cell's energy in eV above its own minimum, of O_As–S_As(+1) | of O_As–S_As(0). Brackets mark a point that the curve leaves out, as one charge's electrons are changing their state there or before it, and a dash one that wasn't obtained.", "points": ["-2.53 | -11.21 | 1.813 | –", "-1.84 | -8.16 | 1.121 | (2.066)", "-1.15 | -5.10 | 0.546 | (1.432)", "-0.54 | -2.38 | 0.133 | 0.872", "0.00 | 0.00 | 0.000 | 0.420", "0.25 | 1.11 | 0.030 | 0.247", "0.50 | 2.21 | 0.121 | 0.114", "0.75 | 3.32 | 0.269 | 0.029", "1.00 | 4.42 | 0.469 | 0.000", "1.55 | 6.85 | (0.939) | 0.148", "2.10 | 9.29 | – | 0.600", "2.68 | 11.86 | – | 1.398", "3.29 | 14.56 | – | 2.625"]}, "host_crystal": {"primitive_cell_Å": ["2.8340 -2.8341 0.0000", "-2.8340 0.0000 -2.8340", "2.8340 2.8341 0.0000"], "supercell_matrix": [[3, 6, 3], [3, 0, 3], [3, 0, -3]], "nearest_image_Å": 17, "means_over_directions_in_r²SCAN": {"optical_permittivity": 11.67, "static_permittivity": 13.6, "mean_longitudinal_optical_phonon_meV": 36}, "masses_of_one_band_and_valley_in_HSE06": {"electron": {"density_of_states": 0.061, "harmonic_mean": 0.061}, "hole": {"density_of_states": 0.58, "harmonic_mean": 0.13}}}, "notes_on_the_results": {"notes_with_values_in_HSE06_unless_they_name_another_method": ["O_As–S_As(+1) is never the lowest charge (a negative U), by at least 0.31 eV: +2 and 0 are equal at 0.45 eV from the valence band's edge.", "This O_As–S_As(0) lies 0.48 eV above the lowest that was found at that charge, and so is metastable. The level between the two charges' lowest states is at 0.14 eV from the valence band's edge.", "In this host bonds that should be equal can come out slightly unequal. "]}, "run_times": ["HSE06 relaxation and search for lower electronic states in our DFT code, 4 runs (216 atoms): 51 to 93 s each on one H100.", "HSE06 in our DFT code: both charges' relaxations, the points of both curves, and the searches for lower electronic states (216 atoms): 483 s on one H100.", "HSE06 relaxation of the perfect supercell, and band edges in the primitive cell, in our DFT code (216 atoms): 16 s on one H100.", "HSE06 electron–phonon couplings with the band edges in our DFT code (216 atoms): 530 s on one H100.", "DD-r²SCAN in our DFT code: both charges' relaxations, the points of both curves, and the searches for lower electronic states (216 atoms): 517 s on one H100.", "DD-r²SCAN relaxation of the perfect supercell, and band edges in the primitive cell, in our DFT code (216 atoms): 33 s on one H100.", "HISS in our DFT code: both charges' relaxations, the points of both curves, and the searches for lower electronic states (216 atoms): 564 s on one H100.", "HISS relaxation of the perfect supercell, and band edges in the primitive cell, in our DFT code (216 atoms): 32 s on one H100.", "r²SCAN in our DFT code: both charges' relaxations, the points of both curves, and the searches for lower electronic states (216 atoms): 3,138 s on 32 vCPUs (AMD EPYC 9755).", "r²SCAN relaxation of the perfect supercell, and band edges in the primitive cell, in our DFT code (216 atoms): 182 s on 32 vCPUs (Intel Xeon)."]}